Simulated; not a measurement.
{"step": "Si–H → bare Si + H in a nearby bond", "site": "a dangling bond on Si, backed by two Ge and one O", "place": "0.4 Å into the Si₀.₇₅Ge₀.₂₅ from interface 4, the lower (001) face of Si₀.₇₅Ge₀.₂₅ under SiO₂", "stack": "HfO₂/SiO₂ on Si₀.₇₅Ge₀.₂₅(001)", "series": ["H that leaves one passivated site, to end in a nearby bond (at H114, a dangling bond on Si, backed by two Ge and one O) in a stack of HfO₂/SiO₂ on Si₀.₇₅Ge₀.₂₅(001), by the charge", "the step X–H → bare X + H in a nearby bond (X is the site's own atom), at the dangling bonds in a stack of HfO₂/SiO₂ on Si₀.₇₅Ge₀.₂₅(001)", "X–H → bare X + H in a nearby bond (X is the site's own atom), at the dangling bond that H114 leaves in a stack of HfO₂/SiO₂ on Si(001), and in stacks of the same bonding, by the channel's share of Ge"], "model": "The clean cell has 289 atoms and is 10.9 × 10.9 Å in the plane. It repeats 16 Å of Si₀.₇₅Ge₀.₂₅, 6 Å of amorphous SiO₂, 10 Å of amorphous HfO₂ and 6 Å of amorphous SiO₂, with no vacuum. The cell is a periodic stack of 16 Å of Si₀.₇₅Ge₀.₂₅(001), at Si's r²SCAN lattice in the plane, and 10 Å of amorphous HfO₂, of about 9.5 g/cm³, with 6 Å of amorphous SiO₂ between them on each side. The alloy is ordered, and its outermost plane on each face is all Si. The channel's two faces have 24 Si–O and 4 Si–H bonds, and 2 Si–Si between their own atoms. The film has just enough oxygen to close every shell. The learned potentials NEP89 and PET-MAD melted the film and cooled it over about 160 ps, with restraints that kept the faces' chosen bonds, the layers and a small dipole, and kept it from crystallising. It was chosen from several such quenches for a clean gap and a weak field in the channel, in r²SCAN, as HfO₂/SiO₂ on Si(001), whose elements were then changed. r²SCAN made and undid 12 defects in it, to let it settle, and relaxed its atoms and its period. A real interface has many local structures, and this is only one model.", "method": "Plane-wave PAW DFT in our DFT code, with waves that fade out about a cutoff of 510 eV and end at 561, the one k-point (¼, ¼, ¼) and 0.01 eV of Gaussian smearing. A model of springs sketched routes for this step, with its possible partners and the sides from which they meet. A learned potential followed those, and proposed 4 routes. The meta-GGA r²SCAN took a single point at each one's top, and relaxed the ends of each, with all atoms free in a fixed lattice. It ran a climbing-image nudged elastic band of five inner images on 4 of them, and the one with about the lowest top is given, with a preference for the named bonds and for low ends. The screened hybrid HSE06 then relaxed that route's ends and band again. The values in the double range-separated hybrid HISS are single points on HSE06's structures. The values in the GGA RPBE are single points on r²SCAN's structures. The periodic images of each stage's fitted dipole are removed by this study's own model of layered dielectrics. Every functional's start, top and end were solved with a search for lower electronic states. This is one step at one site of one model, and another mechanism can be lower. The energies have no vibrations, tunnelling or temperature.", "known_errors": "Against 10 measured activation energies of H₂'s reaction with dangling bonds and of the H's loss, with zero-point terms, HSE06 was 0.35 eV off on average (16% of their size). That missed our marks, but beat predicting no change between like cases. The others' mean misses were: HISS 0.36 eV (17%), r²SCAN 0.39 eV (18%). At the Si and Ge of a channel, its barriers counted from H₂ in the gas were on average 0.33 eV too low (21%), and its energies to free an H atom 0.48 eV too high (18%). Some of the measured barriers count from H₂ dissolved in the oxide, which could move that first error by 0.1 eV (6%) either way. Those are all in Si, SiGe, SiC or SiO₂, and no other material's, passivant's or step's energy was checked. In 162 cases drawn at random, a wider search from another seed found a top over 0.1 eV lower in r²SCAN for 11, by up to 1.05 eV (65% of its barrier). In 124 cases, VASP's r²SCAN barrier on the same structures differed by 0.01 eV on average (0.9%).", "notes": ["In HSE06 and r²SCAN H290 ends on Si1 alone, and not midway in a bond."], "conventions": "The reaction energy is the end's less the start's. Each is this route's own local minimum, with the reactants or the products side by side, and their lowest form can lie well under it. Atoms keep their numbers in the clean stack, but for added ones and the site's own H, which follow those, and z runs across the layers. Each near atom is given in one periodic image, so a bond may cross the cell's edge. An IAO charge is an atom's charge in our DFT code's intrinsic atomic orbitals.", "bonds_in_HSE06": {"broken": ["Si1–Ge10", "Si4–H290"], "formed": ["Si1–H290"]}, "barrier_eV": {"HSE06": 2.89, "HISS": 3.19, "r²SCAN": 2.83, "RPBE": 2.58}, "reverse_barrier_eV": {"HSE06": 1.21, "HISS": 1.32, "r²SCAN": 1.24, "RPBE": 1.07}, "reaction_energy_eV": {"HSE06": 1.68, "HISS": 1.87, "r²SCAN": 1.59, "RPBE": 1.51}, "agreement_of_the_functionals": {"spread_of_the_barrier": "0.61 eV, or 21% of HSE06's barrier", "all_give_the_reaction_energy_one_sign": true}, "paths": {"HSE06": {"distance_along_it_angstrom": [0.0, 0.84, 1.78, 2.33, 3.32, 4.49, 5.54], "uncorrected_energy_eV": [0.0, 0.44, 1.96, 1.86, 2.89, 1.77, 1.68], "lengths_angstrom": {"Si1–Ge10": [2.42, 2.44, 2.42, 2.41, 2.65, 3.28, 3.43], "Si1–H290": [4.29, 3.45, 3.0, 2.88, 2.01, 1.49, 1.48], "Si4–H290": [1.49, 1.48, 1.56, 1.66, 2.17, 2.98, 3.13], "Ge10–H290": [3.26, 2.7, 1.93, 1.68, 1.61, 2.19, 2.57]}}, "r²SCAN": {"distance_along_it_angstrom": [0.0, 1.06, 2.13, 3.22, 3.98, 4.79, 5.64], "uncorrected_energy_eV": [0.0, 1.11, 1.78, 2.83, 1.94, 1.64, 1.6], "lengths_angstrom": {"Si1–Ge10": [2.42, 2.46, 2.41, 2.65, 3.09, 3.36, 3.43], "Si1–H290": [4.3, 3.25, 2.96, 2.01, 1.53, 1.48, 1.48], "Si4–H290": [1.49, 1.46, 1.65, 2.16, 2.76, 3.07, 3.15], "Ge10–H290": [3.26, 2.42, 1.69, 1.61, 1.93, 2.42, 2.63]}}}, "hydrogen's_vibrations_in_r²SCAN": {"moving_atoms_with_all_others_held": ["H290"], "harmonic_modes_per_cm": {"start": [638, 737, 2147], "top": ["918i", 740, 1675], "end": [710, 808, 2162]}, "zero_point_energy_to_add_eV": {"barrier": {"H": -0.069, "D": -0.048}, "reverse_barrier": {"H": -0.078, "D": -0.055}, "reaction_energy": {"H": 0.01, "D": 0.007}}}, "rates": {"about": "Estimates as (kT/h) exp(−barrier/kT), with any zero-point term above, and with no entropy or tunnelling. They are for atoms that already lie as at that end, so the supply of a reactant isn't in them. A barrier under 0.15 eV has none, nor has a path with no top between its ends, or an end that is held or that lies over a dip. The isotope ratio is from the harmonic partition functions of the modes above. An error of 0.1 eV is a factor of 18 at 125 °C, and of 6 at 400 °C.", "forward at 125 °C": {"log10_per_second": {"HSE06": -22.8, "HISS": -26.6, "r²SCAN": -22.0, "RPBE": -18.9}, "spread_in_decades": 7.7, "rate_over_that_with_D_for_every_moving_H": 2.0}, "forward at 400 °C": {"log10_per_second": {"HSE06": -8.0, "HISS": -10.2, "r²SCAN": -7.5, "RPBE": -5.7}, "spread_in_decades": 4.5, "rate_over_that_with_D_for_every_moving_H": 1.7}, "reverse at 125 °C": {"log10_per_second": {"HSE06": -1.4, "HISS": -2.8, "r²SCAN": -1.8, "RPBE": 0.4}, "spread_in_decades": 3.2, "rate_over_that_with_D_for_every_moving_H": 2.1}, "reverse at 400 °C": {"log10_per_second": {"HSE06": 4.7, "HISS": 3.8, "r²SCAN": 4.4, "RPBE": 5.7}, "spread_in_decades": 1.9, "rate_over_that_with_D_for_every_moving_H": 1.7}}, "electrons_in_HSE06": {"gap of Si₀.₇₅Ge₀.₂₅, eV": 0.91, "start": {"iao_charges": {"H290": -0.11, "Si4": 0.73, "Si1": 1.09, "Ge10": -0.21}}, "top": {"iao_charges": {"H290": 0.04, "Si4": 0.36, "Si1": 1.11, "Ge10": -0.06}, "localised orbitals over the valence edge of Si₀.₇₅Ge₀.₂₅": [{"eV": -0.45, "spin": "both", "filling": 1.0, "largest_shares": {"Si4": 0.29, "Ge10": 0.1, "Ge15": 0.07, "O110": 0.04}}]}, "end": {"iao_charges": {"H290": -0.16, "Si4": 0.41, "Si1": 1.16, "Ge10": 0.04}, "localised orbitals over the valence edge of Si₀.₇₅Ge₀.₂₅": [{"eV": -0.55, "spin": "both", "filling": 1.0, "largest_shares": {"Si4": 0.15, "Ge10": 0.09, "Si7": 0.04, "Ge15": 0.03}}, {"eV": 1.21, "spin": "both", "filling": 0.0, "largest_shares": {"Ge10": 0.19, "Si4": 0.05, "Ge15": 0.05, "Si7": 0.03}}]}}, "ends_in_HSE06": {"start": [{"atom": "H290", "bonds_angstrom": {"Si4": 1.486}}, {"atom": "Si4", "bonds_angstrom": {"H290": 1.486, "O110": 1.632, "Ge10": 2.356, "Ge15": 2.364}, "bond_angles_degrees": [103.6, 105.2, 109.0, 111.6, 112.3, 114.4]}, {"atom": "Si1", "bonds_angstrom": {"O109": 1.626, "O111": 1.658, "Ge9": 2.328, "Ge10": 2.417}, "bond_angles_degrees": [96.9, 104.6, 106.4, 108.9, 109.1, 129.6]}, {"atom": "Ge10", "bonds_angstrom": {"Si4": 2.356, "Si19": 2.402, "Si18": 2.414, "Si1": 2.417}, "bond_angles_degrees": [102.4, 102.6, 108.3, 110.5, 115.8, 117.2]}], "end": [{"atom": "H290", "bonds_angstrom": {"Si1": 1.482}}, {"atom": "Si4", "bonds_angstrom": {"O110": 1.661, "Ge10": 2.375, "Ge15": 2.533}, "bond_angles_degrees": [76.7, 94.5, 95.0]}, {"atom": "Si1", "bonds_angstrom": {"H290": 1.482, "O109": 1.634, "O111": 1.636, "Ge9": 2.331}, "bond_angles_degrees": [102.5, 104.6, 107.8, 108.8, 113.6, 119.7]}, {"atom": "Ge10", "bonds_angstrom": {"Si18": 2.368, "Si4": 2.375, "Si19": 2.404}, "bond_angles_degrees": [112.5, 117.9, 128.8]}]}, "near_atoms_in_HSE06_angstrom": {"start": {"H290": [1.96, -1.05, -1.05], "Ge10": [0.07, -0.07, 1.43], "Si1": [-1.16, 1.61, 0.21], "Si4": [1.31, -1.63, 0.16], "O109": [0.09, 2.63, -0.03], "O110": [0.19, -2.72, -0.31], "O111": [-1.95, 1.5, -1.24], "Si19": [-1.24, -1.5, 2.85], "Si18": [1.54, 1.24, 2.82], "Si243": [-1.87, 2.2, -2.7], "O194": [-0.33, 2.77, -2.8], "Si2": [1.29, 3.73, 0.11], "O152": [2.38, 1.81, -2.63], "Si3": [-0.76, -3.95, 0.17], "Si11": [-2.51, -2.88, 1.38], "Ge9": [-2.69, 2.62, 1.64], "Ge15": [2.83, -2.84, 1.51], "O118": [-3.9, -1.44, -1.51], "Si8": [-4.17, -1.75, 0.08], "O115": [4.29, 1.02, -1.07], "Si185": [3.99, 1.48, -2.58], "Si28": [0.15, -2.82, 4.24], "Si29": [2.85, -0.09, 4.25], "Ge17": [-1.2, 4.08, 2.87], "H116": [-4.02, 3.87, -0.95], "Si6": [-4.51, 3.43, 0.37], "O199": [4.45, 0.31, -3.59]}, "top, those over 0.1 Å from the start": {"H290": [0.0, 0.0, 0.0], "Ge10": [0.21, -0.2, 1.58], "Si4": [1.4, -1.62, -0.33], "O110": [0.11, -2.66, -0.27], "Ge15": [2.74, -2.77, 1.41]}, "end, those over 0.1 Å from the start": {"H290": [-1.11, 0.13, 0.01], "Ge10": [0.68, -0.59, 1.71], "Si1": [-1.34, 1.6, 0.01], "Si4": [1.45, -1.65, -0.27], "O109": [0.12, 2.33, 0.01], "O111": [-2.21, 1.88, -1.35], "Si19": [-1.15, -1.6, 2.89], "Si18": [1.68, 1.18, 2.93], "Si243": [-1.96, 2.38, -2.84], "Si2": [1.24, 3.55, 0.14], "Si28": [0.2, -2.94, 4.29], "Si29": [2.98, -0.16, 4.35]}}, "other_routes_in_r²SCAN": ["Its top lies 0.01 eV over the given one's.", "Its top lies 0.02 eV over the given one's.", "Its top lies 0.02 eV over the given one's."], "run_times": ["r²SCAN relaxation in our DFT code (289 atoms): 197 s on 16 vCPUs (AMD EPYC).", "r²SCAN single point with a search for lower states in our DFT code, 4 runs (289 atoms): 242 to 887 s each on 32 vCPUs (AMD EPYC, Intel Xeon).", "sketches of the reaction's routes from a model of springs: 3 s on 2 vCPUs (AMD EPYC).", "searches for saddles and their ends with a learned potential, and not DFT (289 atoms): 26 s on one shared H100.", "r²SCAN single point in our DFT code, 4 runs (289 atoms): 209 to 361 s each on 16 vCPUs (Intel Xeon).", "r²SCAN relaxation of a reaction's end in our DFT code, 8 runs (289 atoms): 168 to 509 s each on 16 vCPUs (AMD EPYC, AMD EPYC 9755, Intel Xeon, Intel Xeon 6975P-C).", "r²SCAN elastic band in our DFT code, 4 runs (289 atoms): 1,161 to 2,096 s each on 32 vCPUs (AMD EPYC 9755, Intel Xeon).", "HSE06 relaxation in our DFT code (289 atoms): 642 s on 32 vCPUs (AMD EPYC).", "HSE06 single point with a search for lower states in our DFT code (289 atoms): 87 s on one H200.", "HSE06 relaxation of a reaction's end in our DFT code, 2 runs (289 atoms): 427 to 670 s each on 32 vCPUs (Intel Xeon).", "HSE06 elastic band in our DFT code (289 atoms): 189 s on one H100.", "HSE06 single point with a search for lower states in our DFT code, 3 runs (289 atoms): 80 to 81 s each on one H100.", "HISS single point with a search for lower states in our DFT code, 3 runs (289 atoms): 98 to 105 s each on one H100.", "HISS single point with a search for lower states in our DFT code (289 atoms): 2,288 s on 60 vCPUs (Intel Xeon).", "RPBE single point with a search for lower states in our DFT code, 4 runs (289 atoms): 91 to 387 s each on 32 vCPUs (AMD EPYC, Intel Xeon).", "r²SCAN displacements of hydrogen in our DFT code, 3 runs (289 atoms): 304 to 707 s each on 16 vCPUs (AMD EPYC, Intel Xeon)."]}